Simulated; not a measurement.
{"formula": "VS2", "space_group": "C2/m", "property": "orbital make-up of the electronic states", "method": {"name": "r²SCAN+rVV10, with Löwdin's projections of the states", "program": "our DFT code", "known_error": "In our tests on 61 crystals, our DFT code and VASP agreed within 0.05 eV on a centre and 1 point on a share nine times in ten, but another choice of orbitals often changes a share by 10 to 60% of itself, and typically moves a centre by 0.1 eV, or by 0.3 for an early metal's d and 0.7 for a metal's p."}, "notes": ["Our DFT code projects the states on free atoms' orbitals, made orthogonal by Löwdin's method, and our own script averages over energy, so counts and shares are approximate.", "A shell's centre is the mean energy of the middle 80% of its filled states, over all its element's atoms, and its marks are the means around their 10% and 90% points. Its count includes its share of the bonds, so a formally empty shell has one too.", "Energies are from the Fermi level, and states are counted down to −17 eV. A shell may have gaps between its marks, so its centre is a mean and needn't be a level. Weight in a distant band can pull a mark far out, and the centre too.", "Densities of states are of both spins, and are converged to about 5%, except beside narrow peaks and in dips. Those at the Fermi level are averaged over about 0.1 eV, so beside a steep edge they take in its tail.", "The rest of the states lies in shells that aren't named, such as most elements' outer s, or in no orbital, as between the atoms. Most metals' empty p shells aren't projected on, so their neighbours' counts and shares take in part of that weight.", "The remaining notes are on the crystal's structure and ground state.", "r²SCAN+rVV10 can give a metal moments that are too large, or that the real one lacks, and can choose the wrong order."], "caution": "The crystal's structure or ground state is in some doubt; see the notes after the results.", "values": {"filled_shells": {"V 3d": {"electrons_per_atom": 3.7, "centre_eV": -2.96, "lower_mark_eV": null, "upper_mark_eV": -0.6}, "S 3p": {"electrons_per_atom": 4.4, "centre_eV": -3.46, "lower_mark_eV": -5.4, "upper_mark_eV": -1.5}}, "states_at_the_fermi_level_per_eV_per_atom": 0.15, "mean_states_per_eV_per_atom_in_ranges_from_the_fermi_level": {"−1.5 to 0 eV": 0.39, "−0.3 to 0 eV": 0.25, "0 to 0.3 eV": 0.52, "0 to 1.5 eV": 0.72}, "shares_at_the_fermi_level_percent": {"V 3d": 74, "S 3p": 22, "the rest": 3}, "states_at_the_fermi_level_per_eV_per_atom_of_its_element": {"V 3d": 0.33, "S 3p": 0.05}}, "structure": {"cell": {"a": 12.029, "b": 3.243, "c": 5.632, "beta": 99}, "sites": [["V", "4i", 0.2498, 0, 0.2434], ["S", "4i", 0.1282, 0, 0.8761], ["S", "4i", 0.3685, 0, 0.6226]], "relaxed_in": "r²SCAN+rVV10", "starting_structure": "a calculated one from the Materials Project"}, "ground_state": {"method": "r²SCAN+rVV10", "program": "our DFT code", "energy_above_hull_meV_per_atom": 34, "magnetic_order": "ferromagnetic", "kind_of_order_is_decided_in_this_method": false}, "notes_on_the_results": {"notes": ["Part of V 3d lies far down, among the s bands, which pull its lower mark down to −6.9 eV, so that isn't given as a value.", "Within 1.5 eV of the Fermi level the density of states, per eV and atom and averaged over about 0.1 eV, is highest (1.27) at +0.40 eV. It stays above half of that from +0.18 to +0.97 eV. Within 1.5 eV of the Fermi level it is lowest (0.15) at the Fermi level.", "The remaining notes are on the crystal's structure and ground state.", "The crystal's relaxation began in space group R-3m with 3 atoms in the primitive cell, and didn't keep that symmetry.", "Another structure of this formula, one from the Materials Project in space group P6_3/mmc, lies 20 meV per atom below the crystal.", "The ground state's bands, in r²SCAN+rVV10, touch or overlap only slightly, and that functional can close a real gap."]}, "run_times": {"this_property": ["Our DFT code, r²SCAN+rVV10 single point with density of states (12 atoms, 11×11×11 k-mesh, 21×21×21 k-mesh for the density of states, spin-polarised): 6.1 min on 16 vCPUs (AMD EPYC)."]}}